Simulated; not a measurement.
{"conductor": "Al3Sc (L12)", "boundary": "Σ3 (112)[1-10] symmetric tilt boundary", "disorientation_deg": 60.0, "guest": "B as an interstitial", "series": ["The resistance that guests add to the Σ3 (112)[1-10] symmetric tilt boundary of Al3Sc (L12)", "The resistance that B adds to conductors' grain boundaries"], "method": "Landauer transmission at zero bias between two semi-infinite perfect crystals, from plane-wave PAW DFT in our DFT code, in r²SCAN, PBEsol and LAK (the meta-GGA of Lebeda, Aschebrock and Kümmel), all on one structure. The junction's potential comes from a slab of 237 atoms, with about 15 Å or more of each crystal, k-points that span 38 Å or more, a Gaussian smearing of 0.1 eV and no search for lower electronic states. Each crystal's potential comes from a bulk run of its own. The plane waves fade out smoothly around 330 eV in r²SCAN, 300 eV in PBEsol and 570 eV in LAK. The conductance per area, G, is averaged over the electrons' energies at 300 K, with the atoms at rest, and is summed over 465 inequivalent k-points in r²SCAN, which the program refined. With G₁ and G₂ the perfect crystals' ballistic conductances, the specific resistance is 1/G − (1/G₁ + 1/G₂)/2, a formula that takes the arriving electrons' directions to be randomised. 1 fΩ m² is 10⁻¹⁵ Ω m². Those sizes and methods are of the cell with 1.22 guests per nm². The clean boundary has the same cutoffs, in its own repeat.", "structure_found_by": "The clean boundary is flat, ordered and at 0 K. 9,263 trials on interatomic potentials, ranked by the learned potential PET-MAD, proposed its forms, at the crystal's own composition. r²SCAN relaxed the best in a periodic bicrystal, whose boundaries are about 13 Å apart, and this is the lowest that ended soundly, or the simplest that ties with it. It was then set between two perfect crystals at r²SCAN's lattice, which were held at the offset of that bicrystal's grains, and r²SCAN relaxed the 19 Å between them again, in a slab with about 7 Å or more of each. At 0.61 guests per nm², a learned potential proposed the guest's sites, r²SCAN relaxed 6 of them, and the lowest sound one was taken. Each denser cell starts from that site in a smaller repeat, with no new search, so it needn't be the lowest form at its coverage, and whether it would form wasn't calculated. Every cell was relaxed as a bicrystal with guests at one of its two boundaries, whose grains could part and slide, and then between perfect crystals as the clean one was. The guests are an ordered array, and not a random one. The dilute guest had no moment over 0.1 μB, so no cell has spin.", "tests": "On 15 ordered grain boundaries in 11 conductors, 25 Å of each crystal in the slab changed the resistance by at most 0.5%. Relaxing a region about 10 Å thicker around each of those boundaries changed its resistance by at most 2%. As a second code, SIESTA with TBtrans repeated 200 of our smaller ordered boundaries in PBEsol, on the same structures and by the same formula. Of those, 95 had a guest, and 183 were drawn at random. It gave no result on 2 more. Our DFT code's whole resistance differed from SIESTA's by a median 1.3%, and by at most 20%. In seven null tests, in which the guest was the host's own atom in a shaken supercell, the resistance came within 1.5% of the clean boundary's, and our margin for a real change is twice that. Without the refined run, what the guests add in the main method moved by a median 0.2% of the clean boundary's resistance, and by at most 3%, in 51 cells of 19 cases. A null test at copper's coherent twin was then 3.6% off, so without that run the margin is 7% at a boundary that reflects under a tenth.", "lab_check": "We found no usable measurement of what a known amount of an impurity adds to a boundary's resistance. On elemental metals' clean boundaries this method missed its lab check, as in earlier studies, since real polycrystals resisted up to several times as much.", "the_dilute_site": {"about": "In r²SCAN, PBEsol and RPBE, on r²SCAN's structures, scaled to each method's lattice, at a fixed length and at 0 K. A negative energy favours the boundary over the guest's lowest such site in the bulk. In 20 tests, twice the area moved such an energy by about 0.04 eV on average (3 to 6% of the mean size), and by 0.2 eV at most. The lab check above isn't of these energies.", "sort": "an added atom", "distance_from_the_boundary's_plane_A": 0.22, "segregation_energy_eV": {"r²SCAN": -1.2, "PBEsol": -1.16, "RPBE": -1.0}}, "by_coverage": [{"guests_per_nm2": 0.61, "guests'_spacing_along_their_rows_and_between_those_A": [13.6, 12.1], "doubts": ["Some of these results are doubtful; see the notes after them."], "results": {"r²SCAN": {"specific_resistance_fOhm_m2": 1.81, "conductance_per_fOhm_m2": 0.2788, "perfect_crystal's_ballistic_conductance_per_fOhm_m2": 0.562, "percent_of_channels_reflected": 50.4, "program's_estimate_of_the_k_sum's_error_in_the_conductance_percent": 0.6}, "PBEsol": {"specific_resistance_fOhm_m2": 1.79, "conductance_per_fOhm_m2": 0.2808, "perfect_crystal's_ballistic_conductance_per_fOhm_m2": 0.565, "percent_of_channels_reflected": 50.3, "program's_estimate_of_the_k_sum's_error_in_the_conductance_percent": 0.7}, "LAK": {"specific_resistance_fOhm_m2": 1.81, "conductance_per_fOhm_m2": 0.2788, "perfect_crystal's_ballistic_conductance_per_fOhm_m2": 0.562, "percent_of_channels_reflected": 50.4, "program's_estimate_of_the_k_sum's_error_in_the_conductance_percent": 0.5}}, "clean_boundary's_specific_resistance_fOhm_m2": {"r²SCAN": 1.78, "PBEsol": 1.74, "LAK": 1.77}, "added_resistance_fOhm_m2": {"r²SCAN": 0.03, "PBEsol": 0.05, "LAK": 0.03}, "added_as_percent_of_the_clean": {"r²SCAN": 2, "PBEsol": 3, "LAK": 2}, "agreement": "The change is within our margin of 3% in some of the methods.", "in_r²SCAN": {"guest's_neighbours_within_1.25_times_its_shortest_bonds_A": {"Al": [2.12, 2.12, 2.22, 2.29, 2.29, 2.31], "Sc": [2.64]}, "widening_over_the_clean_boundary_A": 0.05, "grains'_slide_from_the_start_A": 0.04, "largest_change_in_a_distance_under_3.5_A_from_the_start_A": 0.02, "guest's_Bader_charge_e": "left out, as the program doubted its basins"}, "notes_on_the_results": {"doubts": ["In r²SCAN and PBEsol and LAK this cell or the clean one lacks the second, refined self-consistent run, so their difference is less sure.", "In the transmission's longer slab r²SCAN leaves a force of 0.11 eV/Å on a relaxed atom."]}}, {"guests_per_nm2": 1.22, "guests'_spacing_along_their_rows_and_between_those_A": [7.1, 11.6], "doubts": ["Some of these results are doubtful; see the notes after them."], "results": {"r²SCAN": {"specific_resistance_fOhm_m2": 1.92, "conductance_per_fOhm_m2": 0.2703, "perfect_crystal's_ballistic_conductance_per_fOhm_m2": 0.562, "percent_of_channels_reflected": 51.9, "program's_estimate_of_the_k_sum's_error_in_the_conductance_percent": 0.7}, "PBEsol": {"specific_resistance_fOhm_m2": 1.89, "conductance_per_fOhm_m2": 0.2734, "perfect_crystal's_ballistic_conductance_per_fOhm_m2": 0.565, "percent_of_channels_reflected": 51.6, "program's_estimate_of_the_k_sum's_error_in_the_conductance_percent": 0.8}, "LAK": {"specific_resistance_fOhm_m2": 1.93, "conductance_per_fOhm_m2": 0.2693, "perfect_crystal's_ballistic_conductance_per_fOhm_m2": 0.561, "percent_of_channels_reflected": 52.0, "program's_estimate_of_the_k_sum's_error_in_the_conductance_percent": 0.7}}, "clean_boundary's_specific_resistance_fOhm_m2": {"r²SCAN": 1.78, "PBEsol": 1.74, "LAK": 1.77}, "added_resistance_fOhm_m2": {"r²SCAN": 0.14, "PBEsol": 0.15, "LAK": 0.16}, "added_as_percent_of_the_clean": {"r²SCAN": 8, "PBEsol": 9, "LAK": 9}, "agreement": "All 3 methods with a value have it raise the resistance, by 8% to 9%.", "in_r²SCAN": {"guest's_neighbours_within_1.25_times_its_shortest_bonds_A": {"Al": [2.13, 2.13, 2.22, 2.29, 2.29, 2.32], "Sc": [2.63]}, "widening_over_the_clean_boundary_A": 0.09, "grains'_slide_from_the_start_A": 0.14, "largest_change_in_a_distance_under_3.5_A_from_the_start_A": 0.21, "guest's_Bader_charge_e": "left out, as the program doubted its basins"}, "notes_on_the_results": {"doubts": ["In r²SCAN and PBEsol and LAK this cell or the clean one lacks the second, refined self-consistent run, so their difference is less sure.", "In the transmission's longer slab r²SCAN leaves a force of 0.11 eV/Å on a relaxed atom."]}}], "the_boundary": {"about": "In r²SCAN, for the clean boundary in the periodic bicrystal. A bond joins unlike atoms within 3.61 Å. An atom is disturbed if its neighbours lie, as a root mean square, over a tenth of the shortest bond from their places in either grain.", "lattice_constants_A": [4.087, 4.087, 4.087], "energy_J_m2": 0.94, "excess_volume_A3_per_A2": 0.29, "repeat's_area_A2": 81.8, "the_boundary's_plane_is": "no mirror or glide plane", "disturbed_atoms_per_nm2": 31.8, "net_bonds_missing_per_nm2": 4.9, "shortest_distances_A": {"bicrystal": {"Al–Al": 2.67, "Al–Sc": 2.76, "Sc–Sc": 3.05}, "bulk": {"Al–Al": 2.89, "Al–Sc": 2.89, "Sc–Sc": 4.09}}}, "structure_at_1.22_guests_per_nm2": {"guest's_place_among_the_atoms_between_counted_from_0": 45, "repeat_in_the_plane_A": [[11.5587, 0.0, 0.0], [0.0, 7.0782, 0.0]], "lower_crystal": {"fills_the_heights_below_A": 3.11, "vectors_A": [[5.7793, 0.0, 0.0], [0.0, 7.0782, 0.0], [-2.8897, 2.3594, 1.6684]], "atoms_A": [["Sc", 5.779, 2.251, 6.03], ["Al", 4.334, 2.251, 8.532], ["Al", 7.224, 2.251, 8.532], ["Al", 5.779, 4.611, 7.698]]}, "atoms_between_A": [["Al", 1.449, 2.256, 3.527], ["Al", 4.328, 2.255, 3.528], ["Al", 7.228, 2.253, 3.525], ["Al", 10.112, 2.253, 3.523], ["Al", 0.001, 6.965, 4.366], ["Al", 5.777, 6.963, 4.363], ["Sc", 8.671, 6.962, 4.356], ["Sc", 2.888, 6.966, 4.358], ["Al", 10.12, 4.611, 5.203], ["Al", 1.442, 4.615, 5.216], ["Al", 4.332, 4.608, 5.212], ["Al", 7.219, 4.606, 5.202], ["Al", 8.673, 2.245, 6.011], ["Al", 2.885, 2.257, 6.023], ["Sc", 5.779, 2.241, 6.028], ["Sc", 0.0, 2.253, 6.024], ["Al", 7.229, 6.94, 6.851], ["Al", 10.119, 6.951, 6.865], ["Al", 4.327, 6.953, 6.863], ["Al", 1.443, 6.962, 6.874], ["Sc", 8.672, 4.579, 7.718], ["Al", 5.782, 4.591, 7.737], ["Al", -0.002, 4.61, 7.746], ["Sc", 2.891, 4.613, 7.777], ["Al", 7.228, 2.215, 8.486], ["Al", 10.123, 2.239, 8.499], ["Al", 4.334, 2.232, 8.498], ["Al", 1.431, 2.25, 8.505], ["Al", 8.657, 6.907, 9.323], ["Sc", 5.782, 6.953, 9.33], ["Al", 2.899, 6.972, 9.396], ["Sc", -0.005, 6.982, 9.395], ["Al", 10.053, 4.643, 10.364], ["Al", 7.221, 4.596, 10.362], ["Al", 1.483, 4.704, 10.382], ["Al", 4.371, 4.676, 10.482], ["Sc", 2.88, 2.294, 10.882], ["Sc", 8.661, 2.163, 10.904], ["Al", 5.773, 2.246, 10.929], ["Al", -0.001, 2.335, 10.993], ["Al", 10.124, 6.951, 11.831], ["Al", 7.083, 6.838, 11.83], ["Al", 1.546, 7.049, 11.948], ["Al", 4.321, 7.013, 11.951], ["Sc", 0.018, 4.812, 12.962], ["B", 8.577, 0.662, 13.06], ["Al", 4.421, 2.516, 13.195], ["Al", 7.198, 2.526, 13.221], ["Al", 1.5, 2.393, 13.263], ["Al", 10.007, 2.431, 13.288], ["Sc", 8.599, 5.052, 13.689], ["Sc", 2.952, 4.919, 13.726], ["Al", 5.779, 5.073, 13.768], ["Al", 1.33, 0.111, 14.669], ["Al", 10.102, 0.195, 14.708], ["Al", 4.383, 0.231, 14.723], ["Al", 7.21, 0.289, 14.771], ["Al", 2.901, 2.61, 15.598], ["Sc", -0.007, 2.569, 15.638], ["Sc", 5.781, 2.644, 15.651], ["Al", 8.649, 2.662, 15.659], ["Al", 10.125, 5.002, 16.273], ["Al", 1.418, 4.962, 16.284], ["Al", 4.335, 5.001, 16.343], ["Al", 7.229, 5.022, 16.348], ["Sc", 2.874, 0.236, 17.228], ["Al", -0.01, 0.23, 17.242], ["Al", 5.769, 0.258, 17.254], ["Sc", 8.665, 0.257, 17.304], ["Al", 1.445, 2.601, 18.073], ["Al", 4.324, 2.608, 18.088], ["Al", 10.109, 2.61, 18.088], ["Al", 7.213, 2.618, 18.106], ["Sc", -0.008, 4.968, 18.862], ["Al", 2.879, 4.964, 18.883], ["Sc", 5.772, 4.982, 18.884], ["Al", 8.665, 4.967, 18.898], ["Al", 10.108, 0.238, 19.761], ["Al", 7.216, 0.244, 19.765], ["Al", 4.322, 0.244, 19.745], ["Al", 1.439, 0.238, 19.74], ["Al", -0.006, 2.613, 20.582], ["Al", 5.77, 2.616, 20.591], ["Sc", 2.879, 2.611, 20.573], ["Sc", 8.663, 2.609, 20.582], ["Al", 1.441, 4.975, 21.405], ["Al", 10.105, 4.974, 21.41], ["Al", 7.221, 4.976, 21.413], ["Al", 4.32, 4.976, 21.408], ["Al", 2.881, 0.254, 22.249], ["Al", 8.662, 0.253, 22.256], ["Sc", 5.769, 0.253, 22.251], ["Sc", -0.005, 0.253, 22.249]], "upper_crystal": {"fills_the_heights_above_A": 22.674, "vectors_A": [[-5.7793, 0.0, 0.0], [0.0, -7.0782, 0.0], [2.8897, -2.3594, 1.6684]], "atoms_A": [["Sc", 8.661, 7.34, 17.252], ["Al", 10.106, 7.34, 19.755], ["Al", 7.216, 7.34, 19.755], ["Al", 8.661, 4.981, 18.92]]}}, "run_times": ["r²SCAN relaxation between two leads, in our DFT code (156 atoms): 12 s on one H200.", "r²SCAN relaxation of a bicrystal and its third vector, in our DFT code, 4 runs (120 to 241 atoms): 41 to 264 s each on 32 vCPUs (AMD EPYC 9755, Intel Xeon).", "r²SCAN relaxation between two leads, in our DFT code, 2 runs (157 to 313 atoms): 65 to 491 s each on 32 vCPUs (AMD EPYC, AMD EPYC 9755).", "r²SCAN transmission in our DFT code (473 atoms): 430 s on one H100.", "PBEsol transmission in our DFT code (473 atoms): 367 s on one H100.", "LAK transmission in our DFT code (473 atoms): 3,851 s on one H100.", "r²SCAN transmission in our DFT code, 2 runs (236 to 237 atoms): 1,796 to 3,306 s each on 32 vCPUs (AMD EPYC 9755, Intel Xeon).", "PBEsol transmission in our DFT code, 2 runs (236 to 237 atoms): 2,206 to 2,633 s each on 32 vCPUs (AMD EPYC 9755, Intel Xeon).", "LAK transmission in our DFT code, 2 runs (236 to 237 atoms): 2,764 to 19,913 s each on 32 vCPUs (AMD EPYC)."]}